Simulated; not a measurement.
{"property": "local vibrational modes of a defect", "host": "germanium", "formula": "Ge", "defect": "Si on a site of Ge paired with an interstitial H", "symbol": "Si_Ge–H_i", "charge": "-1", "space_group_of_the_host": "Fd-3m", "series": ["Local modes of an interstitial H paired with another defect, in germanium", "Local modes of Si_Ge–H_i in germanium, by charge", "Local modes of Si_Ge–H_i(-1) across hosts"], "method": "Every value is calculated by DFT, and not measured, in the plane-wave PAW program VASP 6.6.1, and is in the meta-GGA r²SCAN unless it's under another method's name. The cell has 64 sites, on the measured lattice (at 298 K, doi:10.1107/S0021889875010965), with a shifted 2×2×2 k-mesh, a cutoff of 500 eV and the PAW files Ge_d, H_GW and Si. Its charge has a uniform background, and its forces no correction for that. Each run began with a rough one in PBEsol, from neutral atoms, whose mismatch in charge can set off a BRMIX warning there. The form and spin that it starts from were the lowest at this charge in HSE06, in a search of many sites, shapes and spins in our DFT code, on an earlier build, in which this charge is stable for some Fermi levels. That leaves out states whose carrier spreads into the host's bands. Such a search misses a lower form in about 4% of cases. r²SCAN relaxed that start, and moved each light atom (H#1 and Si#2) by ±0.02 Å along three axes. The other force constants began as the perfect supercell's in r²SCAN, with guessed springs for new bonds. Those that a local mode needs were then calculated, by further moves along it, until at least 95% of it lay along calculated moves. That analysis is by our own code. To compare methods, r²SCAN, the screened hybrid HSE06 and the GGAs PBEsol and RPBE were each set to relax the defect in a cell of 64 sites with one k-point, and to move it there along the highest of those modes, up to three (only the highest of a degenerate set), allowing for a small change in their shape. All keep that one lattice. Each method's own would change its values. A stretch's anharmonic levels solve Schrödinger's equation on r²SCAN's curve along that mode alone. That leaves out its coupling to bends, rotation and the neighbours' own motion, which matters most for H between two atoms or in a strong hydrogen bond. There is no dispersion term, spin–orbit coupling, temperature or zero-point expansion of the lattice.", "lab_check": "For modes of H, r²SCAN passed a check against 43 measured lines, mostly stretches, in Si, Ge, III–V and II–VI compounds and oxides. Taking the anharmonic fundamental where one is given, it was 3.3% off on average and 12% at worst, and its changes between defects in one host were 15% off, with the right sign in all 61 that were over 3%. Ten of those stretches have only a harmonic value, which was 5% too high on average. With the same anharmonic shifts, HSE06 was about 4% off (mostly too high), PBEsol 6% (mostly too low) and RPBE 3%. For modes of heavier atoms, r²SCAN passed a check against 45 measured lines in semiconductors, with none in an oxide. It found no mode for one. Its harmonic values of the rest were 2.0% off on average and 9% at worst, and its changes between defects in one host were 8% off, with the right sign in 269 of the 270 that were over 3%. HSE06 was about 2% off, and PBEsol and RPBE 3 to 4% too low. Over both H and heavier atoms, 45 isotope shifts were 4.6% off. Most of the measured lines were read in abstracts, reviews and tables, and no mode in a gap of the host's bands was among them.", "known_error": "No larger cell was tried in this host. In silicon, a cell of this size with this k-mesh mostly gave wavenumbers up to 3% lower than one of 216 sites, and another structure for H beside Pt or Ag. Harder PAW files at 950 eV changed 115 defects' modes by 0.5% on average and 7% at most. Moving every atom changed three defects' by at most 0.2%. A mode near a band's edge can count as local in one cell and not in another, and one can be missed if it's weakly localised, above all in a gap, or if it lies mostly on a displaced neighbour. Under 1,000 cm⁻¹ HSE06's values, which come from its forces, are now and then rough. ", "definitions": "A local mode here lies outside the perfect crystal's phonon bands (over 1% above their top, or in a gap and 2.5% clear of them), and has at least 30% of its kinetic energy on the light atoms and their neighbours. The defect's other atoms may have modes of their own, which are given apart, and only where they were calculated and lie over 2% above the bands. The point group is that of the atoms within about 3 Å of the defect, to 0.05 Å. Modes that it makes degenerate are given as one, at their mean, since the cell's shape and its k-points can split them, and can lower the point group too. Wavenumbers are harmonic unless they're called anharmonic, and are for each element's commonest isotope. Whether a mode shows in infrared absorption or Raman scattering isn't calculated. A light atom's force constants and own wavenumbers are with every other atom held, along its three principal axes, and aren't lines of a spectrum. Its quartiles are those of the wavenumbers among which its kinetic energy along that axis is shared once all atoms move. Inside the host's bands these are rough, since they rest mostly on the perfect crystal's force constants, and are no sharp lines. A small v is a vacancy.", "notes": ["A light atom's bond is 0.8% off that of the search, whose cell had 216 sites, so this cell may be too small for it."], "structure_in_r²SCAN": {"shape": "One H lies between the sites, with 1 Si at 1.57 Å and 9 Ge at 2.61 to 3.02 Å. One Si lies 0.54 Å from a 4-fold site of Ge, with 1 H at 1.57 Å and 4 Ge at 2.39 to 2.67 Å. Those two atoms are 1.57 Å apart.", "point_group": "C3v", "atoms_Å": {"H#1": "0.000 0.000 0.000", "Si#2": "0.909 0.909 -0.909", "Ge#3": "-0.216 -0.217 -2.686", "Ge#4": "-0.216 2.686 0.216", "Ge#5": "2.686 -0.217 0.216", "Ge#6": "2.447 2.448 -2.448"}, "largest_force_left_eV/Å": 0.006}, "electrons_in_r²SCAN": {"net_spin_μB": 0, "least_gap_within_one_spin_at_the_k_point_eV": 0.8, "energies_of_other_net_spins_above_it_unrelaxed_with_64_sites_and_one_k_point_eV": {"2 μB": 0.92}}, "top_of_the_host's_phonon_bands_in_r²SCAN": "297 cm⁻¹, from the force constants of a perfect cell of 216 sites.", "local_modes": [{"r²SCAN_wavenumber_cm⁻¹": 1642, "degeneracy": 1, "lies": "453% above the host's phonon bands", "motion": "It mainly stretches Si#2–H#1.", "shares_of_its_kinetic_energy": {"H#1": 0.98, "Si#2": 0.02}, "moves_for_a_longest_of_1": {"H#1": "-0.58 -0.58 0.58"}, "changes_of_bonds_with_those_moves": {"H#1–Si#2": 1.03}, "direction_of_H#1's_move": "0° from a ⟨111⟩ direction", "isotopes_in_r²SCAN": [{"change": "D in place of H at H#1", "wavenumber_cm⁻¹": 1175, "shift_cm⁻¹": -466.8, "ratio_of_H's_to_D's": 1.397}, {"change": "³⁰Si in place of ²⁸Si at Si#2", "wavenumber_cm⁻¹": 1640, "shift_cm⁻¹": -1.3}], "anharmonic_in_r²SCAN": {"fundamental_cm⁻¹": "not given, as the stretch pulls on the neighbours too hard for one coordinate to describe it, which makes its harmonic value rough too", "change_in_Si#2–H#1_in_Å_and_energy_in_eV": ["-0.370 1.341", "-0.185 0.232", "0.000 0.000", "0.185 0.120", "0.370 0.356", "0.554 0.611", "0.739 0.850"]}, "by_method_with_64_sites_and_one_k_point_cm⁻¹": {"r²SCAN": 1699, "HSE06": 1659, "PBEsol": 1557, "RPBE": 1632}, "methods'_range_as_%_of_their_mean": 8.7}, {"r²SCAN_wavenumber_cm⁻¹": 819, "degeneracy": 2, "split_in_this_cell_into_cm⁻¹": [820, 818], "lies": "176% above the host's phonon bands", "motion": "H#1 moves across its bond to Si#2: a bend, or wag.", "shares_of_its_kinetic_energy": {"H#1": 0.98}, "isotopes_in_r²SCAN": [{"change": "D in place of H at H#1", "wavenumber_cm⁻¹": 585, "shift_cm⁻¹": -234.3, "ratio_of_H's_to_D's": 1.401}], "by_method_with_64_sites_and_one_k_point_cm⁻¹": {"r²SCAN": 835, "HSE06": 830, "PBEsol": 759, "RPBE": 785}, "methods'_range_as_%_of_their_mean": 9.5}, {"r²SCAN_wavenumber_cm⁻¹": 413, "degeneracy": 2, "split_in_this_cell_into_cm⁻¹": [413, 413], "lies": "39% above the host's phonon bands", "shares_of_its_kinetic_energy": {"Si#2": 0.8, "Ge#3": 0.06, "Ge#4": 0.06, "Ge#5": 0.06}, "isotopes_in_r²SCAN": [{"change": "³⁰Si in place of ²⁸Si at Si#2", "wavenumber_cm⁻¹": 402, "shift_cm⁻¹": -11.1}], "by_method_with_64_sites_and_one_k_point_cm⁻¹": {"r²SCAN": 404, "HSE06": 416, "PBEsol": 397, "RPBE": 409}, "methods'_range_as_%_of_their_mean": 4.7}], "light_atoms_in_r²SCAN": [{"atom": "H#1", "neighbours_Å": {"Si#2": 1.574}, "principal_axes": [{"axis": "-0.58 -0.58 0.58", "force_constant_eV/Å²": 9.76, "own_wavenumber_cm⁻¹": 1623, "quartiles_cm⁻¹": [1640, 1640, 1640]}, {"axis": "0.26 0.54 0.80", "force_constant_eV/Å²": 2.46, "own_wavenumber_cm⁻¹": 815, "quartiles_cm⁻¹": [820, 820, 820]}, {"axis": "-0.78 0.61 -0.17", "force_constant_eV/Å²": 2.45, "own_wavenumber_cm⁻¹": 813, "quartiles_cm⁻¹": [820, 820, 820]}], "harmonic_zero_point_energy_saved_by_D_meV": 58}, {"atom": "Si#2", "neighbours_Å": {"H#1": 1.574, "Ge#5": 2.385, "Ge#4": 2.385, "Ge#3": 2.385, "Ge#6": 2.666}, "principal_axes": [{"axis": "0.67 0.08 0.74", "force_constant_eV/Å²": 15.2, "own_wavenumber_cm⁻¹": 384, "quartiles_cm⁻¹": [410, 410, 410]}, {"axis": "0.47 -0.81 -0.34", "force_constant_eV/Å²": 15.2, "own_wavenumber_cm⁻¹": 384, "quartiles_cm⁻¹": [410, 410, 410]}, {"axis": "-0.58 -0.58 0.58", "force_constant_eV/Å²": 10.9, "own_wavenumber_cm⁻¹": 325, "quartiles_cm⁻¹": [200, 230, 240]}]}], "bonds_by_method_with_64_sites_and_one_k_point_Å": {"H#1–Si#2": {"r²SCAN": 1.554, "HSE06": 1.566, "PBEsol": 1.591, "RPBE": 1.571}}, "host_crystal": {"primitive_cell_Å": ["0.0000 2.8289 -2.8289", "-2.8285 -2.8288 0.0000", "0.0000 2.8289 2.8289"], "supercell_matrices": {"64 sites": [[2, 4, 2], [2, 0, 2], [2, 0, -2]]}}, "run_times": ["r²SCAN relaxation, force constants and local modes, in VASP, in the small cell, on a 2×2×2 k-mesh (65 atoms): 6,378 s on 32 vCPUs (Intel Xeon).", "r²SCAN relaxation and displacements, in VASP, in the small cell (65 atoms): 1,721 s on 16 vCPUs (AMD EPYC).", "HSE06 relaxation and displacements, in VASP, in the small cell (65 atoms): 3,090 s on 32 vCPUs (Intel Xeon).", "PBEsol relaxation and displacements, in VASP, in the small cell (65 atoms): 1,181 s on 16 vCPUs (Intel Xeon).", "RPBE relaxation and displacements, in VASP, in the small cell (65 atoms): 512 s on 16 vCPUs (AMD EPYC).", "r²SCAN single point at another spin, in VASP, in the small cell (65 atoms): 106 s on 32 vCPUs (Intel Xeon)."]}